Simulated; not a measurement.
{"formula": "KBa4Sb3O", "space_group": "I4/mcm", "property": "Seebeck coefficient against doping and temperature", "of": {"carriers": "electrons"}, "method": {"name": "Boltzmann equation at a constant relaxation time, on r²SCAN's bands with spin–orbit coupling and without rVV10", "program": "The DFT code and BoltzTraP2 26.3.1", "known_error": "In our only tests with gaps over 1 eV in r²SCAN, on three oxides and TiCoSb, whose gaps reach 2.2 eV, it fell short of all 14 measured coefficients, typically by a third. Our checks add no k-points between the lines that a note describes, so a value can occasionally be off by several times what they show, above all where many bands cross near an edge, as in a supercell."}, "notes": ["Each mass is that of one parabolic band with as many electrons and the same conductivity or Seebeck coefficient. Those are of the electrons alone, and count the undoped crystal's own among them.", "The values without an axis are for grains of all orientations side by side.", "While one sign of carrier conducts, the coefficient depends on how the relaxation time changes with energy, and not on its length. The second set of values has scattering in proportion to the density of states, which in doped crystals missed measurements by more, nearly always falling short, and sometimes had the wrong sign.", "The highest power factor is sought among the dopings of 10¹⁷ to 10²¹ per cm³ that give the coefficient the carriers' own sign, and leave the Fermi level within 0.5 eV of the gap.", "Doping only moves the Fermi level in the static crystal's bands, which is crude at 10²¹ per cm³. Phonon drag and polarons are left out, and whether the crystal can be so doped or so heated isn't calculated.", "The remaining notes are on the crystal's structure and ground state.", "The gap in r²SCAN+rVV10 is typically 20 to 30% too narrow, by our tests."], "caution": "Some of these results are doubtful; see the notes after them.", "values": {"net_doping_per_cm3": [1e+18, 1e+19, 1e+20, 1e+21], "seebeck_coefficient_microvolt_per_K": {"300 K": [-705, -507, -308, -102], "600 K": [-740, -542, -343, -135], "900 K": [-718, -557, -358, -151]}, "seebeck_coefficient_with_scattering_by_density_of_states_microvolt_per_K": {"300 K": [-719, -521, -326, -135], "600 K": [-770, -572, -373, -165], "900 K": [-752, -584, -385, -175]}, "seebeck_coefficient_by_axis_microvolt_per_K": {"a": {"300 K": [-706, -508, -309, -103], "600 K": [-741, -542, -343, -135], "900 K": [-720, -557, -358, -151]}, "c": {"300 K": [-677, -479, -281, -90], "600 K": [-728, -529, -330, -129], "900 K": [-687, -551, -353, -149]}}, "conductivity_over_relaxation_time_1e18_per_ohm_m_s": {"300 K": [0.033, 0.33, 3.2, 31], "600 K": [0.031, 0.31, 3.1, 29], "900 K": [0.032, 0.29, 2.9, 28]}, "conductivity_over_relaxation_time_by_axis_1e18_per_ohm_m_s": {"a": {"300 K": [0.047, 0.47, 4.7, 45], "600 K": [0.044, 0.44, 4.4, 43], "900 K": [0.047, 0.42, 4.2, 40]}, "c": {"300 K": [0.0041, 0.041, 0.4, 3.2], "600 K": [0.0033, 0.033, 0.32, 2.9], "900 K": [0.0034, 0.03, 0.3, 2.8]}}, "undoped_seebeck_coefficient_microvolt_per_K": {"600 K": -784, "900 K": -571}, "undoped_seebeck_coefficient_with_scattering_by_density_of_states_microvolt_per_K": {"600 K": -887, "900 K": -659}, "undoped_seebeck_coefficient_by_axis_microvolt_per_K": {"a": {"600 K": -795, "900 K": -579}, "c": {"600 K": -515, "900 K": -383}}, "undoped_conductivity_over_relaxation_time_1e18_per_ohm_m_s": {"600 K": 0.00013, "900 K": 0.011}, "undoped_conductivity_over_relaxation_time_by_axis_1e18_per_ohm_m_s": {"a": {"600 K": 0.00019, "900 K": 0.016}, "c": {"600 K": 1.6e-05, "900 K": 0.0013}}, "undoped_carriers_of_each_sign_per_cm3": {"600 K": 3500000000000000.0, "900 K": 3.3e+17}, "fermi_level_above_the_conduction_band_bottom_eV": {"300 K": [-0.15, -0.09, -0.03, 0.05], "600 K": [-0.35, -0.23, -0.11, 0.04], "900 K": [-0.54, -0.37, -0.19, 0.02]}, "conductivity_mass_in_electron_masses": {"300 K": [0.86, 0.86, 0.87, 0.91], "600 K": [0.92, 0.92, 0.92, 0.96], "900 K": [0.97, 0.97, 0.97, 1.0]}, "seebeck_mass_in_electron_masses": {"300 K": [5.2, 5.1, 5.0, 3.7], "600 K": [3.4, 3.4, 3.3, 2.6], "900 K": [2.5, 2.5, 2.5, 2.0]}, "highest_power_factor_over_relaxation_time_1e10_W_per_m_K2_s": {"300 K": 45, "600 K": 60, "900 K": 67}, "doping_at_that_power_factor_per_cm3": {"300 K": 4e+20, "600 K": 6e+20, "900 K": 7e+20}, "seebeck_coefficient_at_that_power_factor_microvolt_per_K": {"300 K": -184, "600 K": -189, "900 K": -191}, "gap_of_these_bands_eV": 1.28}, "structure": {"cell": {"a": 8.839, "c": 16.552}, "sites": [["K", "4c", 0, 0, 0], ["Ba", "16l", 0.159, 0.659, 0.1546], ["Sb", "4a", 0, 0, 0.25], ["Sb", "8h", 0.3843, 0.8843, 0], ["O", "4b", 0, 0.5, 0.25]], "relaxed_in": "r²SCAN+rVV10", "starting_structure": "a calculated one from the Materials Project"}, "ground_state": {"method": "r²SCAN+rVV10", "program": "dft", "energy_above_hull_meV_per_atom": 0, "magnetic_order": "none"}, "notes_on_the_results": {"notes": ["The undoped crystal's own electrons and holes change the coefficient by 10 μV/K or more up to 10¹⁸ per cm³ at 900 K, and the second set's often at heavier doping and lower temperature too. Those values hang on the gap, and on giving electrons and holes the same relaxation time. r²SCAN usually makes a gap too narrow. HSE06 gives these bands a gap of 1.59 eV.", "The bands have a gap of 1.28 eV, against a gap of 1.32 eV without spin–orbit coupling.", "Within 0.3 eV of their bottom, the conduction bands have minima at a point near k = (0.29, 0.27, 0.02) (4 valleys). Here k is in the reciprocal axes of the conventional cell. Valleys with a barrier of under 15 meV between them count as one. Where two bands cross, the interpolation can make the crossing look like a valley.", "The sums count the calculated bands' states within 1.2 eV of the band edges, with BoltzTraP2's limit on the Fermi function's argument (fd._FD_XMAX) set to 60. For the second set, our script finds the mean squared velocity at each energy in bins of 0.005 meV, on up to eight randomly shifted k-meshes.", "BoltzTraP2 interpolated the bands from 364 k-points that symmetry leaves distinct, and misses further points near the edges by about 1 meV. The crystal's lattice planes lie up to 8.3 Å apart, so each k-point near a band edge was put on a line of 12 across the zone, at right angles to those planes. As a check, the sums were repeated with lines of half as many, and with a Fourier series that is smoother from one line to the next, each time with other random shifts. That changes the given tables of Seebeck coefficients and conductivities by 5% or less, with a coefficient's size taken as at least 86 μV/K and at most 500.", "The undoped values hang on the gap, and the coefficient above all on the assumption that electrons and holes have the same relaxation time. At 600 K they hold only for a perfect crystal, since a real one's defects can outnumber so few carriers. At 300 K so few carriers cross the gap that they aren't given."]}, "run_times": {"this_property": ["r²SCAN single point, 2 runs (18 atoms): 16 s (16 k-points) and 25 s (75 k-points) on 4 vCPUs (AMD EPYC).", "r²SCAN single point with band energies, 4 runs (18 atoms, 16 k-points): from 11 s (bands at 22 k-points) to 17 s (bands at 38 k-points) on 16 vCPUs (AMD EPYC), summing to 57 s.", "r²SCAN+SOC single point with band energies, 4 runs (18 atoms, 16 k-points): from 46 s (bands at 12 k-points) to 1.8 min (bands at 117 k-points) on 16 vCPUs, summing to 5.0 min.", "r²SCAN+SOC single point with band energies (18 atoms, 16 k-points, bands at 70 k-points): 3.4 min on 16 vCPUs (Intel Xeon).", "BoltzTraP2, band interpolation and Boltzmann transport, 3 runs (18 atoms, 18 bands): from 11 s (364 irreducible k-points) to 14 s (347 irreducible k-points) on 4 vCPUs (AMD EPYC), summing to 38 s.", "BoltzTraP2, band interpolation and search for valleys (18 atoms, 18 bands, 300 irreducible k-points): 2 s on 4 vCPUs (Intel Xeon).", "Together these used 2.6 vCPU-hours."]}}